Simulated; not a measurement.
{"formula": "MgTi2V", "space_group": "P4/mmm", "property": "magnetic moments under pressure", "method": {"name": "r²SCAN, from cells of slightly less and more volume with the shape and atoms relaxed, at 0 K", "program": "dft", "known_error": "In our tests of r²SCAN on three strongly magnetic metals, the net moment's fall with pressure was within 12% of the measured one in two of them, but three times too small in YFe₂, and in 29 crystals whose d ln m/d ln V was 1 or more, another meta-GGA found no magnetic order in half, and typically differed by a factor of two in the rest."}, "notes": ["The remaining notes are on the crystal's structure and ground state.", "r²SCAN can give a metal moments that are too large, or that the real one lacks, and can choose the wrong order."], "values": {"log_moment_slope_with_log_volume": 1.45, "hydrostatic_bulk_modulus_GPa": 81.7}, "structure": {"cell": {"a": 3.16, "c": 7.132}, "sites": [["Mg", "1a", 0, 0, 0], ["Ti", "2h", 0.5, 0.5, 0.2893], ["V", "1b", 0, 0, 0.5]], "relaxed_in": "r²SCAN", "starting_structure": "a calculated one from the Alexandria database"}, "ground_state": {"method": "r²SCAN", "program": "dft", "energy_above_hull_meV_per_atom": 79, "magnetic_order": "ferromagnetic"}, "notes_on_the_results": {"notes": ["With 2% less and more volume (steps of 0.02 in ln V), and the shape and atoms relaxed, in the same magnetic order, the pressure changes by +1.70 and −1.57 GPa, which is a bulk modulus of 81.7 GPa. Each 1% of volume changes a by 0.24% and c by 0.53%.", "The integral of the spin density's size, which is 0.77 μB per atom, changes by −2.93% when squeezed and by +2.87% when stretched, so d ln m/d ln V is 1.45. The net moment changes by +0.027 and −0.023 μB per formula unit."]}, "run_times": {"this_property": ["r²SCAN relaxation in a fixed cell, 7 runs (4 atoms, 2,904 k-points, spin-polarised): from 16 s (2 steps) to 28 s (3 steps) on 16 vCPUs (Intel Xeon), summing to 2.2 min."]}}